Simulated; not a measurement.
{"formula": "C16H12O11U", "space_group": "P-1", "property": "Bader charges", "method": {"name": "r²SCAN+rVV10, with Bader's analysis of the density", "program": "our DFT code", "known_error": "In our tests on over 100 crystals, our DFT code's and VASP's mean charges of an element differed by 0.01 e in the median, and by about 0.3 e at most, in perchlorates, where our DFT code's match a calculation with all the electrons."}, "notes": ["Sites are numbered by element in the order of the structure's list, and are given only where an element's atoms differ by 0.05 e or more.", "A Bader charge is not an oxidation state: in a salt it's usually smaller, and in an alloy it also counts how the atoms share the space.", "Our own script averages the atoms' charges, and gives any maximum of the density on a bond between two like atoms of a non-metal or metalloid to those atoms.", "The values leave out spin–orbit coupling.", "The remaining notes are on the crystal's structure and ground state.", "In a crystal of molecules, the gap in r²SCAN+rVV10 was typically 35 to 45% narrower than by G₀W₀ in our tests.", "With spin–orbit coupling a gap in r²SCAN+rVV10 is usually too narrow, so it needn't be nearer the real one than the gap without."], "caution": "The crystal's structure or ground state is in some doubt; see the notes after the results.", "values": {"mean_charges_e": {"U": 3.11, "H": 0.29, "C": 0.4, "O": -1.19}, "charges_of_unlike_sites_e": {"H1": 0.64, "H2": 0.12, "H3": 0.66, "H4": 0.66, "H5": 0.12, "H6": 0.09, "H7": 0.11, "H8": 0.11, "H9": 0.11, "H10": 0.66, "H11": 0.08, "H12": 0.13, "C1": 1.71, "C2": -0.02, "C3": 0.0, "C4": 1.65, "C5": -0.01, "C6": -0.04, "C7": 1.65, "C8": -0.03, "C9": -0.02, "C10": 0.0, "C11": -0.02, "C12": -0.02, "C13": -0.01, "C14": -0.01, "C15": 1.64, "C16": -0.03, "O1": -1.26, "O2": -1.26, "O3": -1.26, "O4": -1.25, "O5": -0.92, "O6": -1.26, "O7": -1.23, "O8": -1.23, "O9": -0.91, "O10": -1.22, "O11": -1.26}, "mean_basin_volumes_Å3": {"U": 14.7, "H": 4.6, "C": 8.9, "O": 17.2}}, "structure": {"cell": {"a": 6.557, "b": 10.442, "c": 13.056, "alpha": 84.92, "beta": 82.57, "gamma": 71.11}, "sites": [["U", "2i", 0.0847, 0.3135, 0.3422], ["H", "2i", 0.164, 0.5752, 0.8429], ["H", "2i", 0.0902, 0.348, 0.8151], ["H", "2i", -0.072, 0.6509, 0.894], ["H", "2i", 0.1921, 0.0876, 0.1109], ["H", "2i", 0.2214, 0.0709, 0.5733], ["H", "2i", 0.288, 0.92, 0.8882], ["H", "2i", 0.3039, 0.8722, 0.1425], ["H", "2i", 0.3082, 0.877, 0.7029], ["H", "2i", 0.3138, 0.8516, 0.4719], ["H", "2i", 0.3878, 0.6099, 0.9817], ["H", "2i", 0.4471, 0.603, 0.4728], ["H", "2i", 0.4835, 0.5131, 0.6931], ["C", "2i", 0.0959, 0.3376, 0.6096], ["C", "2i", 0.1382, 0.2452, 0.7901], ["C", "2i", 0.1491, 0.2212, 0.6863], ["C", "2i", 0.1856, 0.1671, 0.9714], ["C", "2i", 0.1898, 0.1367, 0.8626], ["C", "2i", 0.2118, 0.0882, 0.6547], ["C", "2i", 0.2283, 0.0275, 0.3124], ["C", "2i", 0.2488, 0.0039, 0.8313], ["C", "2i", 0.26, 0.9801, 0.7272], ["C", "2i", 0.3036, 0.8784, 0.3074], ["C", "2i", 0.3363, 0.8146, 0.2149], ["C", "2i", 0.3429, 0.8008, 0.4001], ["C", "2i", 0.4151, 0.6734, 0.2155], ["C", "2i", 0.4186, 0.6607, 0.4002], ["C", "2i", 0.455, 0.6014, 0.1194], ["C", "2i", 0.4578, 0.5964, 0.3079], ["O", "2i", 0.0111, 0.6069, 0.8303], ["O", "2i", 0.0283, 0.4557, 0.6425], ["O", "2i", 0.1218, 0.3147, 0.5149], ["O", "2i", 0.177, 0.28, -0.0041], ["O", "2i", 0.1862, 0.689, 0.628], ["O", "2i", 0.1836, 0.1079, 0.233], ["O", "2i", 0.1941, 0.0635, 0.038], ["O", "2i", 0.2073, 0.0781, 0.3992], ["O", "2i", 0.355, 0.3136, 0.3064], ["O", "2i", 0.3515, 0.6695, 0.0426], ["O", "2i", 0.4235, 0.5175, 0.8867]], "relaxed_in": "r²SCAN+rVV10", "starting_structure": "a measured one from the Crystallography Open Database"}, "ground_state": {"method": "r²SCAN+rVV10", "program": "our DFT code", "energy_above_hull_meV_per_atom": 148, "magnetic_order": "none"}, "notes_on_the_results": {"notes": ["The basins leave out 4% of the cell, where the density is under 0.001 electrons per bohr³.", "The remaining notes are on the crystal's structure and ground state.", "Its volume ends 6% smaller than in the measured structure from which it began. The calculation leaves out thermal and zero-point expansion.", "The ground state's band edges weren't searched for again with spin–orbit coupling, so its gap with that may be too wide."]}, "run_times": {"this_property": ["Our DFT code, r²SCAN+rVV10 single point with Bader charges (80 atoms, 60 k-points): 90 s on 16 vCPUs (Intel Xeon)."]}}